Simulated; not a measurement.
{"formula": "Ni2Pt4Cu3", "space_group": "C2/m", "property": "relaxed structure and formation energy", "method": {"name": "r²SCAN", "program": "our DFT code", "known_error": "On magnetic metals in our tests, it missed measured formation enthalpies by 0.08 eV per atom and volumes by 2% on average. Its competing phases and elements may have used any of our builds. Put on one zero, their energies agreed within 0.13 meV per atom in nine of ten, but about one magnetic run in fifty ended in another state."}, "notes": ["A learned potential took the relaxation's first steps, and DFT finished it. No distortion of lower symmetry was looked for, except any that an order of spins or orbitals brings, so the crystal may be unstable against one.", "The values with spin–orbit coupling rest on a further run, with no atom moved and the spins started along c. All the others leave it out. In our tests on six compounds, our DFT code and VASP differed by 0.01 eV per atom on average in the coupling's effect on the formation energy.", "The hull is built from a list of measured and predicted phases of these elements, in the same method. Most of those were relaxed by a learned potential and then loosely by DFT, which in a few left the potential's cell as it was.", "In our tests the cohesive energies of 22 transition metals missed by 0.4 eV per atom on average, and a compound carries its elements' errors in proportion.", "The states at the Fermi level are averaged over about 0.1 eV.", "A label such as Pt1 counts that element's sites, in the structure's order.", "The formation energy is relative to ferromagnetic fcc Ni, fcc Pt and fcc Cu.", "Our list of phases has no other structure of this formula, so none was compared.", "r²SCAN can give a metal moments that are too large, or that the real one lacks, and can choose the wrong order."], "values": {"formation_energy_eV_per_atom": -0.133, "energy_above_hull_meV_per_atom": 24, "cohesive_energy_eV_per_atom": 4.99, "band_gap_eV": 0.0, "states_at_fermi_level_per_eV_per_atom": 0.62, "unenhanced_sommerfeld_coefficient_mJ_per_K2_per_mol_of_atoms": 1.46, "density_g_per_cm3": 15.26, "volume_Å3_per_atom": 13.16, "magnetic_order": "ferromagnetic", "kind_of_order_is_decided_in_this_method": true, "net_moment_μB_per_formula_unit": 2.65, "formation_energy_with_spin_orbit_eV_per_atom": -0.122, "band_gap_with_spin_orbit_eV": 0.0, "states_at_fermi_level_with_spin_orbit_per_eV_per_atom": 0.65, "dimensions_of_bonding": 3, "is_polar": false, "nearest_neighbours_Å": {"Ni–Cu": 2.59, "Pt–Cu": 2.59, "Ni–Pt": 2.6}, "neighbours": {"Ni": "5 Cu (1 at 2.59 and 4 at 2.71 Å) and 7 Pt at 2.60 to 2.67 Å [cuboctahedron]", "Pt1": "6 Cu (1 at 2.59, 1 at 2.63 and 4 at 2.66 Å), 3 Ni (2 at 2.60 and 1 at 2.65 Å) and 3 Pt (1 at 2.65 and 2 at 2.70 Å) [cuboctahedron]", "Pt2": "4 Ni (1 at 2.62, 2 at 2.63 and 1 at 2.67 Å), 4 Cu (3 at 2.63 and 1 at 2.66 Å) and 4 Pt (2 at 2.70 and 2 at 2.72 Å) [cuboctahedron]", "Cu1": "8 Pt at 2.63 Å and 4 Ni at 2.71 Å [cuboctahedron]", "Cu2": "3 Ni (1 at 2.59 and 2 at 2.71 Å), 6 Pt (1 at 2.59 and 5 at 2.66 Å) and 3 Cu at 2.60 Å [cuboctahedron]"}, "shortest_distances_of_other_pairs_Å": {"Ni–Ni": 3.81}, "lowest_mixture_of_other_formulas": [{"formula": "PtCu", "space_group": "R-3m", "share_of_atoms": 0.667, "formation_energy_eV_per_atom": -0.184, "structure_is_from": "the Materials Project"}, {"formula": "Ni3Pt", "space_group": "Pm-3m", "share_of_atoms": 0.222, "formation_energy_eV_per_atom": -0.09, "structure_is_from": "the Materials Project"}, {"formula": "NiPt", "space_group": "P4/mmm", "share_of_atoms": 0.111, "formation_energy_eV_per_atom": -0.132, "structure_is_from": "the Materials Project"}], "energy_above_that_mixture_meV_per_atom": 24}, "structure": {"cell": {"a": 8.152, "b": 3.812, "c": 7.918, "beta": 105.76}, "sites": [["Ni", "4i", 0.3323, 0, 0.7752], ["Pt", "4i", 0.005, 0, 0.3338], ["Pt", "4i", 0.334, 0, 0.1129], ["Cu", "2a", 0, 0, 0], ["Cu", "4i", 0.3341, 0, 0.4492]], "relaxed_in": "r²SCAN", "before_relaxation": {"source": "a calculated one from the Alexandria database", "space_group": "C2/m", "cell": {"a": 8.263, "b": 3.836, "c": 7.977, "beta": 105.86}, "sites": [["Ni", "4i", 0.3329, 0, 0.7754], ["Pt", "4i", 0.0045, 0, 0.333], ["Pt", "4i", 0.3329, 0, 0.1127], ["Cu", "2a", 0, 0, 0], ["Cu", "4i", 0.3332, 0, 0.4487]]}}, "run_times": {"relaxation_and_ground_state": ["The learned potential PET-OMat, first guess at the structure, which DFT may not use (9 atoms): 12 s on 4 vCPUs (AMD EPYC).", "Our DFT code, r²SCAN single point, 2 runs (9 atoms): 15 s (72 k-points, spin-polarised) and 17 s (384 k-points, light settings) on 4 vCPUs (AMD EPYC).", "Our DFT code, r²SCAN single point, 15 runs (spin-polarised): from 12 s (9 atoms, 384 k-points, light settings) to 48 s (18 atoms, 192 k-points, light settings) on 16 vCPUs (AMD EPYC), summing to 7.4 min.", "Our DFT code, r²SCAN relaxation, 2 runs (spin-polarised, 5 steps): 21 s (9 atoms, 320 k-points) and 62 s (18 atoms, 432 k-points) on 16 vCPUs (AMD EPYC).", "Our DFT code, r²SCAN single point with band energies, 2 runs (9 atoms, 864 k-points, bands at 273 k-points, spin-polarised): 38 to 46 s each on 16 vCPUs (AMD EPYC).", "Our DFT code, r²SCAN single point with density of states (9 atoms, 192 k-points, 1,536-point k-mesh for the density of states, spin-polarised): 22 s on 16 vCPUs (AMD EPYC).", "Our DFT code, r²SCAN+SOC single point with density of states (9 atoms, 192 k-points, 1,536-point k-mesh for the density of states): 73 s on 16 vCPUs (AMD EPYC).", "Together these used 3.2 vCPU-hours."]}}